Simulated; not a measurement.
{"formula": "Sr3CdPdO6", "space_group": "R-3c", "property": "electric field gradients and quadrupole couplings", "method": {"name": "r²SCAN", "program": "dft", "known_error": "In our tests on 74 crystals, 83 quadrupole couplings of various elements lay typically 10% from the measured ones, and within 25% four times in five, though small ones can be far off."}, "notes": ["The gradients are for atoms at rest. Vzz is the tensor's principal value of largest size. A coupling is the size of eQVzz/h, for the isotope's tabulated quadrupole moment Q (Stone, IAEA, INDC(NDS)-0833, 2021).", "The remaining notes are on the crystal's structure and ground state.", "The gap of an oxide of Zn, Cd, In or tetravalent Sn in r²SCAN is often half the real one."], "values": {"sites": {"Sr": {"Vzz_1e21_V_per_m2": -4.83, "asymmetry": 0.55, "isotope": "87Sr", "quadrupole_coupling_size_MHz": 35.6, "highest_NQR_line_MHz": 5.78}, "Cd": {"Vzz_1e21_V_per_m2": -9.92, "asymmetry": 0.0}, "Pd": {"Vzz_1e21_V_per_m2": null}, "O": {"Vzz_1e21_V_per_m2": 10.7, "asymmetry": 0.45, "Vzz_axis": "towards a neighbouring Pd", "isotope": "17O", "quadrupole_coupling_size_MHz": 6.62, "highest_NQR_line_MHz": 1.91}}}, "structure": {"cell": {"a": 9.637, "c": 11.576}, "sites": [["Sr", "18e", 0.3649, 0, 0.25], ["Cd", "6a", 0, 0, 0.25], ["Pd", "6b", 0, 0, 0], ["O", "36f", 0.0227, 0.1788, 0.395]], "relaxed_in": "r²SCAN", "starting_structure": "a guess, made by putting other elements into another crystal's structure, and relaxing or resizing it with learned potentials"}, "ground_state": {"method": "r²SCAN", "program": "dft", "energy_above_hull_meV_per_atom": 0, "magnetic_order": "none"}, "notes_on_the_results": {"notes": ["In 10²¹ V/m², Vzz comes out as +1.21 (asymmetry 0.00) at Pd. That isn't given as a value, since it's what is left of large parts that cancel, on which our codes have disagreed.", "By Löwdin's projections, O's p orbital along the axis of Vzz holds 1.48 electrons, and the two across it 1.76 each on average. These counts move charge from anions to cations, so they compare only between sites with like neighbours, and to about 0.03 electron. In our tests such counts followed large changes of a gradient, but not always those of about 10%."]}, "run_times": {"this_property": ["r²SCAN single point with electric field gradients (22 atoms, 128 k-points): 38 s on 4 vCPUs (Intel Xeon).", "r²SCAN single point (22 atoms, 128 k-points): 48 s on 4 vCPUs (Intel Xeon).", "Together these used 5.7 vCPU-minutes."]}}